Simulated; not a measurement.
{"formula": "Ca2SbAt", "space_group": "R-3m", "property": "effective masses", "method": {"name": "r²SCAN+rVV10 without spin–orbit coupling or phonons, as the bare bands' conductivity masses, averaged over each edge's carriers at 300 K", "program": "The DFT code and BoltzTraP2 26.3.1", "known_error": "Without spin–orbit coupling, masses in compounds of Tl, Pb, Bi, Po or At can be far off, and in our tests on two lead chalcogenides were about four times the measured ones or more."}, "notes": ["A carrier's mass is the harmonic mean over directions.", "The distance to the next band is the least at one k-point, among the states within 0.1 eV of the edge.", "Spin–orbit coupling on its heavy atoms can change the masses markedly.", "Spin–orbit coupling splits a degenerate valence top, and can make the holes' density-of-states mass lighter.", "Coordinates of k are in the reciprocal axes of the conventional cell.", "The remaining notes are on the crystal's structure and ground state.", "Nearly all the compounds of At from which the hull is built are copies of like elements' compounds, so a missing competing phase is likelier than usual.", "Spin–orbit coupling, left out unless a result names it, is strong in At. In our r²SCAN tests it raised four astatides' formation energies by 0.2 eV per At atom, lowered KAtF₄'s by as much, and narrowed the astatides' gaps by up to 0.9 eV.", "The gap in r²SCAN+rVV10 is typically 20 to 30% too narrow, by our tests.", "With spin–orbit coupling a gap in r²SCAN+rVV10 is usually too narrow, so it needn't be nearer the real one than the gap without."], "caution": "Some of these results are doubtful; see the notes after them.", "structure": {"cell": {"a": 4.635, "c": 22.824}, "sites": [["Ca", "6c", 0, 0, 0.2661], ["Sb", "3a", 0, 0, 0], ["At", "3b", 0, 0, 0.5]], "relaxed_in": "r²SCAN+rVV10", "starting_structure": "a guess, made by putting other elements into another crystal's structure, with its cell estimated from like compounds, by learned potentials and a fit to DFT's volumes"}, "values": {"electron_mass_mₑ": 0.43, "electron_masses_by_direction_mₑ": {"in the ab plane": 0.41, "along c": 0.47}, "electron_density_of_states_mass_mₑ": 1.1, "effective_density_of_conduction_states_at_300_K_per_cm3": 2.8e+19, "conduction_bottom_at": "zone-boundary point k = (0, 0.5, 1)", "distance_to_the_next_conduction_band_eV": 0.87, "hole_mass_mₑ": 1.2, "hole_masses_by_direction_mₑ": {"in the ab plane": 0.97, "along c": 1.9}, "hole_density_of_states_mass_mₑ": 1.7, "effective_density_of_valence_states_at_300_K_per_cm3": 5.8e+19, "valence_top_at": "Γ", "distance_to_the_next_valence_band_eV": 0.0}, "ground_state": {"method": "r²SCAN+rVV10", "program": "dft", "energy_above_hull_meV_per_atom": 6, "magnetic_order": "none"}, "notes_on_the_results": {"notes": ["Two bands meet at the valence top, to within 5 meV.", "HSE06 puts the conduction bottom at Γ, so the electrons' masses may differ from these."]}, "run_times": {"this_property": ["r²SCAN+rVV10 single point with band energies, 4 runs (4 atoms, 64 k-points): from 15 s (bands at 48 k-points) to 30 s (bands at 257 k-points) on 4 vCPUs (Intel Xeon), summing to 1.7 min.", "r²SCAN+rVV10 single point with band energies, 2 runs (4 atoms, 64 k-points, bands at 320 k-points): 11 to 15 s each on 16 vCPUs (Intel Xeon).", "BoltzTraP2, band interpolation and Boltzmann transport (4 atoms, 3 bands, 752 irreducible k-points): 30 s on 4 vCPUs (Intel Xeon).", "Together these used 16 vCPU-minutes."]}}